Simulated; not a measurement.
{"material": "amorphous B₀.₈Si₀.₂O₁.₆ on Si₃Ge", "family": "amorphous insulators on silicon, germanium and other cubic channels", "design": {"channel": "Si3Ge", "host": "B", "guest": "Si", "share": 0.2, "nitrogen": 0}, "what": "one cell of amorphous B₀.₈Si₀.₂O₁.₆", "formula": "B40O80Si10", "method": "Quenched from the melt with the learned potential PET-MAD, which also gave the vibrations, and relaxed with its cell in r²SCAN (our DFT code). The gap with vibrations is from one snapshot, so its difference from the gap at rest is noisy. A gap is at Γ. It passes over one filled level for every 20 anions, and up to as many empty ones that are spread over fewer than ten atoms. The optical permittivity is from r²SCAN in VASP.", "check_against_measurements": {"summary": "This method failed its check, against internal photoemission from one group on 12 channels and photoemission from seven groups on silicon. Between channels, a change in the insulator's conduction edge over the channel's valence edge was 0.68 eV off (root mean square), where 0.5 was allowed and predicting no change gives 0.70. A change of insulator was 0.69 eV off for electrons, against 0.64, and 0.87 for holes, against 0.92. Without silica, both were about twice as far off as predicting no change. Against internal photoemission, the conduction edges of insulators other than silica lay 0.5 eV too low on silicon, on average, and 0.5 eV too high on germanium. Barriers for holes were 0.7 eV too high on average, and Al₂O₃'s and HfO₂'s on silicon 0.9 to 2.3 eV too high. Nine of the alloy channels weren't compared, SiGe among them. The channel's gap, which the barrier for electrons subtracts, is unchecked, as are the density, the permittivity and the bonds.", "properties": {}}, "caveats": ["By our own rule, a cell is partly crystallised if its cations' strongest Bragg peak is over half a perfect crystal's. Glassy ones have 0.15 to 0.4 of it, and some lie between.", "The hybrid's gaps of these glasses can miss those of real films by about 2 eV either way. Silica's is 9.9 eV against a measured 8.9 (Afanas'ev and Stesmans, 2000)."], "quench_ps": 13.8, "partly_crystallised": false, "density_g_cm3": 1.654, "optical_permittivity_zz": 1.921, "gap_ev": {"r2scan": 5.837, "hse06": 6.869, "dielectric_dependent_pbe0": 10.328, "dielectric_dependent_pbe0_with_vibrations": 9.769}, "cations": {"B": {"anions_around": 3.0, "median_bond_angstrom": 1.367}, "Si": {"anions_around": 4.0, "median_bond_angstrom": 1.614}}, "largest_force_left_ev_angstrom": 0.133, "structure_from_learned_potential": {"lattice_angstrom": [[12.592, 0.0, 0.0], [0.0, 12.592, 0.0], [0.0, 0.0, 12.592]], "sites_fractional": [["O", 0.111, 0.7094, 0.7298], ["O", 0.676, 0.4039, 0.0432], ["O", 0.0502, 0.2806, 0.866], ["B", 0.8544, 0.6491, 0.7824], ["B", 0.501, 0.1315, 0.5792], ["B", 0.6718, 0.6337, 0.1352], ["O", 0.6264, 0.5196, 0.6842], ["O", 0.6362, 0.3407, 0.4592], ["Si", 0.5553, 0.6279, 0.6809], ["O", 0.86, 0.4246, 0.0446], ["O", 0.0319, 0.113, 0.3554], ["B", 0.3799, 0.5425, 0.8957], ["O", 0.8437, 0.9351, 0.8438], ["O", 0.8819, 0.8444, 0.2725], ["Si", 0.7755, 0.92, 0.2651], ["O", 0.7513, 0.5602, 0.1185], ["O", 0.7045, 0.2434, 0.9486], ["O", 0.9875, 0.8489, 0.7637], ["B", 0.0145, 0.2149, 0.3249], ["O", 0.1498, 0.3519, 0.6905], ["O", 0.2089, 0.1602, 0.2113], ["O", 0.2645, 0.9706, 0.5584], ["B", 0.3222, 0.3766, 0.9782], ["O", 0.3904, 0.1401, 0.7917], ["O", 0.8362, 0.0534, 0.0203], ["Si", 0.1027, 0.237, 0.7586], ["O", 0.7992, 0.3238, 0.3183], ["B", 0.9494, 0.4809, 0.0232], ["O", 0.9398, 0.6227, 0.719], ["O", 0.7288, 0.9405, 0.3809], ["B", 0.9495, 0.1713, 0.6047], ["O", 0.6657, 0.4056, 0.8571], ["B", 0.3699, 0.5219, 0.6872], ["B", 0.6819, 0.3495, 0.9484], ["Si", 0.729, 0.4034, 0.3987], ["Si", 0.9675, 0.8409, 0.1773], ["O", 0.9435, 0.5862, 0.005], ["B", 0.3092, 0.1973, 0.7576], ["B", 0.8805, 0.3389, 0.3912], ["O", 0.2896, 0.7803, 0.2252], ["B", 0.9866, 0.6828, 0.0261], ["B", 0.0223, 0.0616, 0.4519], ["B", 0.7613, 0.4655, 0.0704], ["O", 0.393, 0.6464, 0.9183], ["B", 0.8714, 0.3426, 0.6546], ["O", 0.1271, 0.2372, 0.0602], ["O", 0.9632, 0.9552, 0.1154], ["O", 0.2478, 0.0502, 0.3596], ["B", 0.0652, 0.4339, 0.6758], ["O", 0.0763, 0.7108, 0.9725], ["O", 0.6927, 0.5126, 0.3438], ["O", 0.552, 0.1909, 0.8605], ["O", 0.0307, 0.1728, 0.6786], ["B", 0.8884, 0.8442, 0.8082], ["O", 0.4943, 0.0038, 0.0424], ["B", 0.4826, 0.0912, 0.0819], ["Si", 0.1091, 0.3281, 0.973], ["B", 0.4519, 0.7113, 0.8512], ["Si", 0.7164, 0.4726, 0.7607], ["B", 0.4966, 0.1613, 0.774], ["B", 0.2641, 0.3691, 0.6716], ["B", 0.4813, 0.8063, 0.4317], ["O", 0.0865, 0.8179, 0.215], ["O", 0.0988, 0.5337, 0.6774], ["O", 0.3609, 0.2869, 0.0258], ["B", 0.1446, 0.7966, 0.9593], ["O", 0.7836, 0.3886, 0.6907], ["O", 0.4312, 0.3583, 0.1826], ["O", 0.7093, 0.8854, 0.9954], ["O", 0.7861, 0.5696, 0.8086], ["O", 0.5726, 0.8378, 0.3809], ["B", 0.6885, 0.8242, 0.0829], ["O", 0.9697, 0.3914, 0.6699], ["O", 0.8682, 0.2419, 0.6139], ["O", 0.5458, 0.8697, 0.7036], ["O", 0.438, 0.5861, 0.6373], ["B", 0.4483, 0.8733, 0.7463], ["B", 0.3115, 0.794, 0.3312], ["O", 0.0443, 0.4286, 0.0155], ["O", 0.4931, 0.2897, 0.3451], ["O", 0.8362, 0.7488, 0.8199], ["O", 0.5147, 0.4737, 0.2998], ["O", 0.4288, 0.0537, 0.5653], ["B", 0.6502, 0.8889, 0.4392], ["O", 0.469, 0.8211, 0.5366], ["O", 0.8428, 0.4117, 0.4668], ["B", 0.5542, 0.2729, 0.434], ["O", 0.3677, 0.9348, 0.7062], ["B", 0.6515, 0.1656, 0.8948], ["O", 0.4756, 0.1826, 0.1316], ["O", 0.9334, 0.7481, 0.0939], ["B", 0.0815, 0.8003, 0.7836], ["O", 0.2041, 0.8351, 0.0395], ["O", 0.6016, 0.6177, 0.2161], ["O", 0.5332, 0.1855, 0.4913], ["Si", 0.2012, 0.8515, 0.1664], ["O", 0.694, 0.8631, 0.1839], ["B", 0.5698, 0.8271, 0.5997], ["O", 0.0839, 0.975, 0.468], ["O", 0.8155, 0.0301, 0.2072], ["B", 0.1259, 0.2116, 0.1654], ["O", 0.3278, 0.2869, 0.695], ["O", 0.1491, 0.8386, 0.8598], ["B", 0.8726, 0.0169, 0.115], ["O", 0.2198, 0.9771, 0.1863], ["O", 0.6664, 0.719, 0.0689], ["O", 0.6886, 0.066, 0.8794], ["O", 0.6086, 0.7154, 0.6085], ["O", 0.3784, 0.4681, 0.9752], ["O", 0.3639, 0.5038, 0.7944], ["O", 0.9519, 0.0992, 0.5258], ["O", 0.5411, 0.161, 0.6764], ["O", 0.4184, 0.811, 0.8327], ["B", 0.4224, 0.277, 0.1137], ["B", 0.2245, 0.0607, 0.254], ["O", 0.4048, 0.7604, 0.3685], ["B", 0.0464, 0.6264, 0.7085], ["B", 0.3593, 0.9824, 0.6103], ["O", 0.2983, 0.4596, 0.6286], ["B", 0.4822, 0.3734, 0.2773], ["O", 0.975, 0.2893, 0.3952], ["O", 0.2356, 0.8437, 0.3941], ["O", 0.6505, 0.8902, 0.5454], ["Si", 0.2108, 0.9585, 0.444], ["O", 0.2078, 0.1704, 0.7834], ["O", 0.0413, 0.2463, 0.2251], ["Si", 0.7677, 0.9828, 0.9361], ["O", 0.2238, 0.3707, 0.9312], ["B", 0.6024, 0.5354, 0.286], ["O", 0.5374, 0.6643, 0.8034]]}, "structure_after_r2scan": {"lattice_angstrom": [[13.607, 0.324, -0.051], [0.324, 12.399, -0.265], [-0.051, -0.265, 11.876]], "sites_fractional": [["O", 0.0681, 0.7163, 0.7084], ["O", 0.6779, 0.4408, 0.0335], ["O", 0.0517, 0.3037, 0.8408], ["B", 0.8469, 0.6384, 0.7885], ["B", 0.513, 0.1414, 0.6051], ["B", 0.6521, 0.653, 0.1501], ["O", 0.6352, 0.4871, 0.6825], ["O", 0.6526, 0.3058, 0.4218], ["Si", 0.5539, 0.5873, 0.6704], ["O", 0.8477, 0.4554, 0.0469], ["O", 0.0411, 0.0682, 0.3343], ["B", 0.37, 0.5436, 0.9015], ["O", 0.8071, 0.9313, 0.8493], ["O", 0.9274, 0.8515, 0.3147], ["Si", 0.8178, 0.9108, 0.2971], ["O", 0.7393, 0.6017, 0.1137], ["O", 0.6649, 0.2563, 0.9876], ["O", 0.9485, 0.8574, 0.7595], ["B", 0.0015, 0.1611, 0.2928], ["O", 0.1511, 0.3519, 0.6631], ["O", 0.183, 0.1893, 0.2146], ["O", 0.2963, 0.012, 0.5606], ["B", 0.2864, 0.3989, 0.9978], ["O", 0.3764, 0.1559, 0.817], ["O", 0.8337, 0.0457, 0.0375], ["Si", 0.1098, 0.2422, 0.7382], ["O", 0.8025, 0.2817, 0.2725], ["B", 0.9349, 0.496, 0.0232], ["O", 0.9305, 0.6013, 0.7306], ["O", 0.762, 0.9223, 0.4143], ["B", 0.9661, 0.155, 0.5912], ["O", 0.7097, 0.3717, 0.8463], ["B", 0.3713, 0.5013, 0.6807], ["B", 0.6848, 0.3559, 0.9549], ["Si", 0.7343, 0.3649, 0.3568], ["Si", 0.995, 0.8375, 0.2035], ["O", 0.9434, 0.5991, 0.9916], ["B", 0.3021, 0.2058, 0.7634], ["B", 0.8753, 0.2971, 0.3529], ["O", 0.3019, 0.8159, 0.1955], ["B", 0.9926, 0.6856, 0.0332], ["B", 0.0438, 0.038, 0.4452], ["B", 0.7547, 0.5021, 0.0647], ["O", 0.3982, 0.6452, 0.9231], ["B", 0.8906, 0.3357, 0.6288], ["O", 0.1124, 0.2399, 0.0391], ["O", 0.9578, 0.9301, 0.1155], ["O", 0.2503, 0.0788, 0.3559], ["B", 0.0636, 0.4308, 0.6442], ["O", 0.0493, 0.7347, 0.959], ["O", 0.6944, 0.4737, 0.3], ["O", 0.5231, 0.1793, 0.9147], ["O", 0.0513, 0.1671, 0.6541], ["B", 0.8603, 0.8429, 0.8101], ["O", 0.5811, 0.095, 0.1568], ["B", 0.4979, 0.1358, 0.1542], ["Si", 0.0941, 0.3432, 0.9653], ["B", 0.455, 0.6976, 0.8481], ["Si", 0.7337, 0.4561, 0.7518], ["B", 0.477, 0.166, 0.8143], ["B", 0.2568, 0.3693, 0.6575], ["B", 0.5105, 0.8411, 0.3934], ["O", 0.1101, 0.8455, 0.2305], ["O", 0.0828, 0.534, 0.6586], ["O", 0.3111, 0.3117, 0.0602], ["B", 0.1144, 0.8153, 0.944], ["O", 0.814, 0.396, 0.6687], ["O", 0.4087, 0.3675, 0.2147], ["O", 0.6984, 0.8979, 0.027], ["O", 0.7791, 0.5642, 0.8093], ["O", 0.5998, 0.8799, 0.3645], ["B", 0.6968, 0.8326, 0.1153], ["O", 0.9835, 0.3796, 0.6184], ["O", 0.8875, 0.2265, 0.6069], ["O", 0.5486, 0.8335, 0.6888], ["O", 0.45, 0.5327, 0.6265], ["B", 0.4618, 0.8567, 0.7364], ["B", 0.3438, 0.8394, 0.2992], ["O", 0.0181, 0.429, 0.0242], ["O", 0.4823, 0.2921, 0.3777], ["O", 0.826, 0.7423, 0.8249], ["O", 0.5218, 0.4663, 0.3187], ["O", 0.4598, 0.0576, 0.5684], ["B", 0.6746, 0.8774, 0.4438], ["O", 0.4931, 0.8084, 0.4971], ["O", 0.8383, 0.3759, 0.4316], ["B", 0.5633, 0.2667, 0.444], ["O", 0.3945, 0.9349, 0.7003], ["B", 0.6228, 0.1687, 0.9384], ["O", 0.4094, 0.1814, 0.1491], ["O", 0.9791, 0.7196, 0.1421], ["B", 0.0399, 0.81, 0.7685], ["O", 0.1802, 0.8475, 0.0228], ["O", 0.5876, 0.605, 0.2176], ["O", 0.5583, 0.2019, 0.5307], ["Si", 0.2018, 0.8768, 0.1539], ["O", 0.763, 0.8367, 0.203], ["B", 0.575, 0.7877, 0.578], ["O", 0.1241, 0.9805, 0.4807], ["O", 0.8389, 0.0237, 0.236], ["B", 0.1034, 0.2014, 0.143], ["O", 0.3185, 0.2881, 0.6915], ["O", 0.1091, 0.8558, 0.8394], ["B", 0.8781, 0.0035, 0.1295], ["O", 0.2115, 0.0063, 0.1694], ["O", 0.6298, 0.7541, 0.1161], ["O", 0.6719, 0.074, 0.9129], ["O", 0.5906, 0.669, 0.5837], ["O", 0.3482, 0.4801, 0.9887], ["O", 0.359, 0.4988, 0.7945], ["O", 0.966, 0.0723, 0.5131], ["O", 0.5277, 0.1684, 0.717], ["O", 0.4295, 0.8018, 0.8279], ["B", 0.3771, 0.2894, 0.1426], ["B", 0.2148, 0.0888, 0.2487], ["O", 0.4421, 0.8364, 0.3072], ["B", 0.0228, 0.6222, 0.6996], ["B", 0.3873, 0.9972, 0.6102], ["O", 0.2904, 0.4599, 0.6199], ["B", 0.4725, 0.3745, 0.3046], ["O", 0.9622, 0.2418, 0.3637], ["O", 0.2821, 0.8712, 0.3881], ["O", 0.6662, 0.8334, 0.5433], ["Si", 0.2399, 0.9835, 0.4452], ["O", 0.2075, 0.18, 0.7816], ["O", 0.0121, 0.1791, 0.1804], ["Si", 0.7524, 0.9871, 0.9584], ["O", 0.1969, 0.4005, 0.9425], ["B", 0.6006, 0.5152, 0.2777], ["O", 0.5297, 0.6366, 0.7966]]}, "run_times": ["r²SCAN and HSE06 on the channel's crystal in our DFT code (8 atoms): 120 s on 16 vCPUs (Intel Xeon).", "melt, quench and vibrations of the glass with PET-MAD, 6 runs (130 atoms): 3,027 to 3,882 s each on 4 vCPUs (AMD EPYC).", "r²SCAN relaxation of the glass in our DFT code, 6 runs (130 atoms): 197 to 810 s each on 16 vCPUs (AMD EPYC, Intel Xeon).", "levels of the glass in our DFT code, once with HSE06 and twice with dielectric-dependent PBE0, 6 runs (130 atoms): 247 to 446 s each on 16 vCPUs (AMD EPYC).", "melt and quench of the insulator on the channel with PET-MAD, 10 runs (247 atoms): 653 to 1,836 s each on 16 vCPUs (AMD EPYC, Intel Xeon).", "r²SCAN relaxation of the stack in our DFT code, 10 runs (247 atoms): 145 to 438 s each on 16 vCPUs (AMD EPYC, Intel Xeon)."]}